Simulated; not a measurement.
{"formula": "Tl3TaS4", "space_group": "I-43m", "property": "electronic permittivity and Born charges", "method": {"name": "HSE06 perturbation theory, with the ions held, on the structure from r²SCAN+rVV10", "program": "dft", "known_error": "In our tests of HSE06 on 19 crystals without moments, the electronic permittivity was typically 2% from the measured one, and at worst 35% too low."}, "notes": ["The indices and the reflectance, at normal incidence, hold well below the gap and above the vibrations, and the polarisability is by Clausius and Mossotti's relation.", "Tensors have x along a and y in the plane of a and b, and a Born tensor is that of the atom at its site's listed position, with a row for each direction of the field.", "The structure's stability wasn't tested in HSE06.", "The values leave out spin–orbit coupling.", "The remaining notes are on the crystal's structure and ground state.", "The gap in r²SCAN+rVV10 is typically 20 to 30% too narrow, by our tests.", "With spin–orbit coupling a gap in r²SCAN+rVV10 is usually too narrow, so it needn't be nearer the real one than the gap without."], "values": {"electronic_permittivity": 6.2, "refractive_index": 2.49, "principal_refractive_indices": [2.49, 2.49, 2.49], "birefringence": 0.0, "reflectance_below_the_gap": 0.182, "electronic_polarisability_Å3_per_formula_unit": 33.9, "electronic_permittivity_tensor": [[6.2, 0, 0], [0, 6.2, 0], [0, 0, 6.2]], "born_charges_e": [{"site": "Tl", "mean": 2.1, "tensor": [[3.66, 0, 0], [0, 1.32, 0], [0, 0, 1.32]]}, {"site": "Ta", "mean": 2.27}, {"site": "S", "mean": -2.14, "tensor": [[-2.14, -0.51, -0.51], [-0.51, -2.14, -0.51], [-0.51, -0.51, -2.14]]}]}, "structure": {"cell": {"a": 7.652}, "sites": [["Tl", "6b", 0, 0.5, 0.5], ["Ta", "2a", 0, 0, 0], ["S", "8c", 0.1718, 0.1718, 0.1718]], "relaxed_in": "r²SCAN+rVV10", "starting_structure": "a measured one from the Crystallography Open Database"}, "ground_state": {"method": "r²SCAN+rVV10", "program": "dft", "energy_above_hull_meV_per_atom": 0, "magnetic_order": "none"}, "run_times": {"this_property": ["HSE06 single point (8 atoms, 3×3×3 k-mesh): 8 s on 16 vCPUs (AMD EPYC).", "HSE06 DFPT permittivity and Born charges with their ground state (8 atoms, 3×3×3 k-mesh, further k-points of its own for the field's response): 42 s on 16 vCPUs (AMD EPYC).", "Together these used 13 vCPU-minutes."]}}